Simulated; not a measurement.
{"formula": "YNi4Si", "space_group": "Cmmm", "property": "surface energy and work function", "of": {"face": "(0 1 0)", "terminations": ["Ni, with 2 Ni at 0.74 Å beneath it as cut", "YSi, with Ni at 1.28 Å beneath it as cut"]}, "method": {"name": "r²SCAN on a slab", "program": "dft", "known_error": "In our r²SCAN tests, work functions were 0.2 eV too low on average and up to 0.7 (37 faces of 16 crystals), and five elements' mean surface energies within 21% of measurement; compounds' are untested."}, "notes": ["The slab has no spin, so any moment that Ni would take up at the face is left out.", "The surface stress is rough: in our test on one face of a metal, it went from 0.8 to 1.9 N/m with the mesh and the thickness.", "The cut breaks 35.6 Y–Ni (2.78 to 3.09 Å), 20.3 Ni–Si (2.34 to 2.39 Å) and 5.1 Ni–Ni (2.57 Å) bonds per nm², for the two new faces together.", "The slab's two sides differ, so its energy and stress are their means, and any pair of numbers is in the order of the terminations.", "The slab is bare and stoichiometric. A learned potential (PET-OMat) chose its cut and starting positions, from which r²SCAN relaxed it, with its middle held. A reconstruction may have been missed, and no other thickness was tried."], "structure": {"cell": {"a": 5.029, "b": 8.121, "c": 3.909}, "sites": [["Y", "2a", 0, 0, 0], ["Ni", "4f", 0.25, 0.25, 0.5], ["Ni", "4i", 0, 0.3418, 0], ["Si", "2c", 0.5, 0, 0.5]], "relaxed_in": "r²SCAN", "starting_structure": "a calculated one from the Materials Project", "slab": {"atoms": 24, "thickness_A": 16.2, "surface_cell": {"a": 3.91, "b": 5.03, "gamma": 90.0}}}, "values": {"mean_surface_energy_J_per_m2": 2.02, "work_function_eV": [4.87, 3.36], "mean_tensile_surface_stress_averaged_over_directions_N_per_m": 1.4, "outer_atoms_move_out_from_slab_middle_A": [{"Ni": -0.24}, {"Si": -0.06, "Y": -0.09}]}, "ground_state": {"method": "r²SCAN", "program": "dft", "energy_above_hull_meV_per_atom": 0, "magnetic_order": "none"}, "run_times": {"this_property": ["The learned potential PET-OMat, first guess at the structure, which DFT may not use (6 atoms): 10 s on 4 vCPUs (AMD EPYC).", "The learned potential PET-OMat, screening and relaxations of candidate slabs, 3 runs (at most 112 atoms): from 37 s (1 face) to 2.4 min (12 faces) on 16 vCPUs (AMD EPYC), summing to 4.1 min.", "r²SCAN relaxation in a fixed cell, 2 runs (24 atoms, 80 k-points, cell with vacuum, 4 steps): 42 to 53 s each on 16 vCPUs (AMD EPYC).", "r²SCAN single point, 4 runs: from 41 s (6 atoms, 2,688 k-points) to 5.0 min (24 atoms, 168 k-points, cell with vacuum) on 4 vCPUs (Intel Xeon), summing to 9.1 min.", "r²SCAN relaxation in a fixed cell (24 atoms, 64 k-points, cell with vacuum, 5 steps): 35 s on 16 vCPUs (Intel Xeon).", "r²SCAN single point (24 atoms, 144 k-points, cell with vacuum): 83 s on 16 vCPUs (Intel Xeon).", "r²SCAN single point (6 atoms, 2,448 k-points): 47 s on 4 vCPUs (Intel Xeon).", "Together these used 2.7 vCPU-hours.", "These runs were for 3 cuts of its faces together."]}}